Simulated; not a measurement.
{"material": "amorphous Ga₀.₈La₀.₂O₁.₀₉N₀.₂₇ on GaN", "family": "amorphous insulators on GaN and silicon carbide", "design": {"channel": "GaN", "host": "Ga", "guest": "La", "share": 0.2, "nitrogen": 0.2}, "what": "one periodic stack of amorphous Ga₀.₈La₀.₂O₁.₀₉N₀.₂₇ and GaN(0001), with two interfaces", "formula": "Ga164La11H18N137O66", "method": "Quenched from the melt with the learned potential PET-MAD, and partly relaxed in r²SCAN with the channel's inner planes held. The barriers use this stack's line-up, HSE06 edges for the channel, and dielectric-dependent PBE0 edges for the vibrating glass. The channel is two mirrored halves, whose backs are capped with hydrogen and face each other across a gap.", "check_against_measurements": {"summary": "Barriers for holes were compared with 18 photoemission values from three groups, mostly of simple oxides on GaN. A change of insulator within one group's values was 0.63 eV off, against 1.03 eV for predicting no change, but among the metal oxides alone it was hardly better than predicting no change. Barriers for electrons failed the same check (1.6 eV off, no better than no change), and oxynitrides, the interface's own dipole and the other properties are unchecked.", "properties": {"barrier for holes": {"bar": "missed, with an error in a change of 0.63 eV, where 0.5 was allowed and predicting no change gives 1.03", "least_change_taken_as_resolved": "0.65 eV"}}, "failed": {"barrier for electrons": "an error in a change of 1.63 eV, against a bar of 0.50 and 1.60 for predicting no change"}}, "known_limit": "Against 12 measured cases on GaN and SiC, ten of this method's conduction edges were within about 0.8 eV, as often high as low. MgO's was about 3 eV too low, and that of an oxide of Al and Ti 1.5 eV too high. So a change in the barrier for electrons between insulators was no better than predicting none.", "caveats": ["By our own rule, a cell is partly crystallised if its cations' strongest Bragg peak is over half a perfect crystal's. Glassy ones have 0.15 to 0.4 of it, and some lie between.", "The hybrid's gaps of these glasses can miss those of real films by about 2 eV either way. Silica's is 9.9 eV against a measured 8.9 (Afanas'ev and Stesmans, 2000), and MgO's barriers on GaN are 2.3 eV for holes and 0.1 for electrons, against a measured 1.2 and 2.8 (Supardan and colleagues, 2019)."], "against_photoemission": "This very pair wasn't compared. In the check's Ga₂O₃ on GaN, the insulator's conduction edge over the channel's valence edge is 0.38 eV below one group's measured value, and the barrier for holes is within 0.1 eV of one group's measured value. Nitrogen moves the valence edge, and this design may miss by another amount.", "quench_ps": 13.8, "partly_crystallised": false, "strongest_bragg_peak_of_the_cations": 0.236, "barriers_ev": {"electrons": 1.345, "holes": -0.517}, "r2scan_gap_at_one_k_point_ev": 0.677, "largest_force_left_ev_angstrom": 0.059, "structure_from_learned_potential": {"lattice_angstrom": [[9.567, 5.524, 0.0], [-9.567, 5.524, 0.0], [0.0, 0.0, 49.003]], "sites_fractional": [["Ga", 0.0002, 0.5039, 0.5698], ["Ga", 0.1694, 0.8339, 0.5725], ["Ga", 0.001, 0.0029, 0.5714], ["Ga", 0.167, 0.3367, 0.5725], ["Ga", 0.335, 0.667, 0.5716], ["Ga", 0.3298, 0.1673, 0.5718], ["Ga", 0.5004, 0.501, 0.5715], ["Ga", 0.6702, 0.8355, 0.5747], ["Ga", 0.4993, 0.9982, 0.5707], ["Ga", 0.6642, 0.3336, 0.57], ["Ga", 0.8354, 0.6723, 0.5725], ["Ga", 0.8354, 0.1694, 0.5703], ["N", 0.1699, 0.6692, 0.5587], ["N", 0.3328, 0.0016, 0.5598], ["N", 0.1659, 0.17, 0.5591], ["N", 0.3339, 0.5009, 0.5592], ["N", 0.503, 0.8327, 0.5596], ["N", 0.4969, 0.3331, 0.5588], ["N", 0.6675, 0.6677, 0.56], ["N", 0.8339, 0.0017, 0.5592], ["N", 0.6658, 0.1664, 0.5587], ["N", 0.8312, 0.5029, 0.5593], ["N", 0.0043, 0.8367, 0.5594], ["N", 0.002, 0.337, 0.5587], ["Ga", 0.1677, 0.6675, 0.519], ["Ga", 0.3329, 0.0001, 0.5194], ["Ga", 0.1664, 0.1672, 0.5193], ["Ga", 0.3332, 0.5, 0.5193], ["Ga", 0.5011, 0.8329, 0.5196], ["Ga", 0.4991, 0.3333, 0.519], ["Ga", 0.667, 0.6672, 0.5198], ["Ga", 0.8329, 0.9995, 0.5194], ["Ga", 0.6666, 0.1664, 0.5189], ["Ga", 0.833, 0.5009, 0.5191], ["Ga", 0.0008, 0.8338, 0.5195], ["Ga", 0.0007, 0.3336, 0.5189], ["N", 0.0, 0.5, 0.5065], ["N", 0.1667, 0.8333, 0.5065], ["N", 0.0, 0.0, 0.5065], ["N", 0.1667, 0.3333, 0.5065], ["N", 0.3333, 0.6667, 0.5065], ["N", 0.3333, 0.1667, 0.5065], ["N", 0.5, 0.5, 0.5065], ["N", 0.6667, 0.8333, 0.5065], ["N", 0.5, 0.0, 0.5065], ["N", 0.6667, 0.3333, 0.5065], ["N", 0.8333, 0.6667, 0.5065], ["N", 0.8333, 0.1667, 0.5065], ["Ga", 0.0, 0.5, 0.4666], ["Ga", 0.1667, 0.8333, 0.4666], ["Ga", 0.0, 0.0, 0.4666], ["Ga", 0.1667, 0.3333, 0.4666], ["Ga", 0.3333, 0.6667, 0.4666], ["Ga", 0.3333, 0.1667, 0.4666], ["Ga", 0.5, 0.5, 0.4666], ["Ga", 0.6667, 0.8333, 0.4666], ["Ga", 0.5, 0.0, 0.4666], ["Ga", 0.6667, 0.3333, 0.4666], ["Ga", 0.8333, 0.6667, 0.4666], ["Ga", 0.8333, 0.1667, 0.4666], ["N", 0.1667, 0.6667, 0.4535], ["N", 0.3333, 1.0, 0.4535], ["N", 0.1667, 0.1667, 0.4535], ["N", 0.3333, 0.5, 0.4535], ["N", 0.5, 0.8333, 0.4535], ["N", 0.5, 0.3333, 0.4535], ["N", 0.6667, 0.6667, 0.4535], ["N", 0.8333, 1.0, 0.4535], ["N", 0.6667, 0.1667, 0.4535], ["N", 0.8333, 0.5, 0.4535], ["N", 0.0, 0.8333, 0.4535], ["N", 1.0, 0.3333, 0.4535], ["Ga", 0.1667, 0.6667, 0.4136], ["Ga", 0.3333, 1.0, 0.4136], ["Ga", 0.1667, 0.1667, 0.4136], ["Ga", 0.3333, 0.5, 0.4136], ["Ga", 0.5, 0.8333, 0.4136], ["Ga", 0.5, 0.3333, 0.4136], ["Ga", 0.6667, 0.6667, 0.4136], ["Ga", 0.8333, 1.0, 0.4136], ["Ga", 0.6667, 0.1667, 0.4136], ["Ga", 0.8333, 0.5, 0.4136], ["Ga", 0.0, 0.8333, 0.4136], ["Ga", 1.0, 0.3333, 0.4136], ["N", 0.0, 0.5, 0.4005], ["N", 0.1667, 0.8333, 0.4005], ["N", 0.0, 0.0, 0.4005], ["N", 0.1667, 0.3333, 0.4005], ["N", 0.3333, 0.6667, 0.4005], ["N", 0.3333, 0.1667, 0.4005], ["N", 0.5, 0.5, 0.4005], ["N", 0.6667, 0.8333, 0.4005], ["N", 0.5, 0.0, 0.4005], ["N", 0.6667, 0.3333, 0.4005], ["N", 0.8333, 0.6667, 0.4005], ["N", 0.8333, 0.1667, 0.4005], ["Ga", 0.0, 0.5, 0.3606], ["Ga", 0.1667, 0.8333, 0.3606], ["Ga", 0.0, 0.0, 0.3606], ["Ga", 0.1667, 0.3333, 0.3606], ["Ga", 0.3333, 0.6667, 0.3606], ["Ga", 0.3333, 0.1667, 0.3606], ["Ga", 0.5, 0.5, 0.3606], ["Ga", 0.6667, 0.8333, 0.3606], ["Ga", 0.5, 0.0, 0.3606], ["Ga", 0.6667, 0.3333, 0.3606], ["Ga", 0.8333, 0.6667, 0.3606], ["Ga", 0.8333, 0.1667, 0.3606], ["N", 0.1667, 0.6667, 0.3475], ["N", 0.3333, 1.0, 0.3475], ["N", 0.1667, 0.1667, 0.3475], ["N", 0.3333, 0.5, 0.3475], ["N", 0.5, 0.8333, 0.3475], ["N", 0.5, 0.3333, 0.3475], ["N", 0.6667, 0.6667, 0.3475], ["N", 0.8333, 1.0, 0.3475], ["N", 0.6667, 0.1667, 0.3475], ["N", 0.8333, 0.5, 0.3475], ["N", 0.0, 0.8333, 0.3475], ["N", 1.0, 0.3333, 0.3475], ["H", 0.3333, 1.0, 0.3267], ["H", 0.1667, 0.1667, 0.3267], ["H", 0.3333, 0.5, 0.3267], ["H", 0.5, 0.8333, 0.3267], ["H", 0.6667, 0.6667, 0.3267], ["H", 0.6667, 0.1667, 0.3267], ["H", 0.8333, 0.5, 0.3267], ["H", 0.0, 0.8333, 0.3267], ["H", 1.0, 0.3333, 0.3267], ["Ga", 0.0015, 0.5011, 0.9993], ["Ga", 0.1609, 0.8318, 0.9999], ["Ga", 0.0015, 0.9999, 0.0027], ["Ga", 0.1676, 0.3316, 0.9999], ["Ga", 0.3305, 0.6655, 0.0009], ["Ga", 0.3356, 0.1692, 0.0026], ["Ga", 0.4997, 0.5002, 0.9978], ["Ga", 0.6662, 0.8312, 0.9983], ["Ga", 0.4997, 0.9994, 0.007], ["Ga", 0.6696, 0.3361, 0.9974], ["Ga", 0.8324, 0.6677, 0.9999], ["Ga", 0.8348, 0.1625, 0.0001], ["N", 0.1652, 0.6681, 0.0133], ["N", 0.3314, 0.9979, 0.0132], ["N", 0.1679, 0.1677, 0.0144], ["N", 0.3334, 0.4988, 0.013], ["N", 0.5007, 0.8327, 0.0131], ["N", 0.5047, 0.3365, 0.0129], ["N", 0.6636, 0.6655, 0.0124], ["N", 0.831, 0.9964, 0.0132], ["N", 0.6686, 0.1679, 0.012], ["N", 0.8337, 0.5, 0.012], ["N", 0.9978, 0.8319, 0.0143], ["N", 0.9994, 0.3315, 0.0127], ["Ga", 0.1661, 0.6665, 0.0529], ["Ga", 0.3311, 0.9992, 0.054], ["Ga", 0.1666, 0.1675, 0.0538], ["Ga", 0.3338, 0.4992, 0.0527], ["Ga", 0.5004, 0.8312, 0.0537], ["Ga", 0.5019, 0.3354, 0.0527], ["Ga", 0.666, 0.6661, 0.0524], ["Ga", 0.8325, 0.9991, 0.0531], ["Ga", 0.6691, 0.1695, 0.0533], ["Ga", 0.8336, 0.5003, 0.0523], ["Ga", 0.9993, 0.8324, 0.0535], ["Ga", 0.0007, 0.3337, 0.0527], ["N", 0.0, 0.5, 0.0661], ["N", 0.1667, 0.8333, 0.0661], ["N", 0.0, 0.0, 0.0661], ["N", 0.1667, 0.3333, 0.0661], ["N", 0.3333, 0.6667, 0.0661], ["N", 0.3333, 0.1667, 0.0661], ["N", 0.5, 0.5, 0.0661], ["N", 0.6667, 0.8333, 0.0661], ["N", 0.5, 0.0, 0.0661], ["N", 0.6667, 0.3333, 0.0661], ["N", 0.8333, 0.6667, 0.0661], ["N", 0.8333, 0.1667, 0.0661], ["Ga", 0.0, 0.5, 0.106], ["Ga", 0.1667, 0.8333, 0.106], ["Ga", 0.0, 0.0, 0.106], ["Ga", 0.1667, 0.3333, 0.106], ["Ga", 0.3333, 0.6667, 0.106], ["Ga", 0.3333, 0.1667, 0.106], ["Ga", 0.5, 0.5, 0.106], ["Ga", 0.6667, 0.8333, 0.106], ["Ga", 0.5, 0.0, 0.106], ["Ga", 0.6667, 0.3333, 0.106], ["Ga", 0.8333, 0.6667, 0.106], ["Ga", 0.8333, 0.1667, 0.106], ["N", 0.1667, 0.6667, 0.1191], ["N", 0.3333, 1.0, 0.1191], ["N", 0.1667, 0.1667, 0.1191], ["N", 0.3333, 0.5, 0.1191], ["N", 0.5, 0.8333, 0.1191], ["N", 0.5, 0.3333, 0.1191], ["N", 0.6667, 0.6667, 0.1191], ["N", 0.8333, 1.0, 0.1191], ["N", 0.6667, 0.1667, 0.1191], ["N", 0.8333, 0.5, 0.1191], ["N", 0.0, 0.8333, 0.1191], ["N", 1.0, 0.3333, 0.1191], ["Ga", 0.1667, 0.6667, 0.159], ["Ga", 0.3333, 1.0, 0.159], ["Ga", 0.1667, 0.1667, 0.159], ["Ga", 0.3333, 0.5, 0.159], ["Ga", 0.5, 0.8333, 0.159], ["Ga", 0.5, 0.3333, 0.159], ["Ga", 0.6667, 0.6667, 0.159], ["Ga", 0.8333, 1.0, 0.159], ["Ga", 0.6667, 0.1667, 0.159], ["Ga", 0.8333, 0.5, 0.159], ["Ga", 0.0, 0.8333, 0.159], ["Ga", 1.0, 0.3333, 0.159], ["N", 0.0, 0.5, 0.1721], ["N", 0.1667, 0.8333, 0.1721], ["N", 0.0, 0.0, 0.1721], ["N", 0.1667, 0.3333, 0.1721], ["N", 0.3333, 0.6667, 0.1721], ["N", 0.3333, 0.1667, 0.1721], ["N", 0.5, 0.5, 0.1721], ["N", 0.6667, 0.8333, 0.1721], ["N", 0.5, 0.0, 0.1721], ["N", 0.6667, 0.3333, 0.1721], ["N", 0.8333, 0.6667, 0.1721], ["N", 0.8333, 0.1667, 0.1721], ["Ga", 0.0, 0.5, 0.212], ["Ga", 0.1667, 0.8333, 0.212], ["Ga", 0.0, 0.0, 0.212], ["Ga", 0.1667, 0.3333, 0.212], ["Ga", 0.3333, 0.6667, 0.212], ["Ga", 0.3333, 0.1667, 0.212], ["Ga", 0.5, 0.5, 0.212], ["Ga", 0.6667, 0.8333, 0.212], ["Ga", 0.5, 0.0, 0.212], ["Ga", 0.6667, 0.3333, 0.212], ["Ga", 0.8333, 0.6667, 0.212], ["Ga", 0.8333, 0.1667, 0.212], ["N", 0.1667, 0.6667, 0.2251], ["N", 0.3333, 1.0, 0.2251], ["N", 0.1667, 0.1667, 0.2251], ["N", 0.3333, 0.5, 0.2251], ["N", 0.5, 0.8333, 0.2251], ["N", 0.5, 0.3333, 0.2251], ["N", 0.6667, 0.6667, 0.2251], ["N", 0.8333, 1.0, 0.2251], ["N", 0.6667, 0.1667, 0.2251], ["N", 0.8333, 0.5, 0.2251], ["N", 0.0, 0.8333, 0.2251], ["N", 1.0, 0.3333, 0.2251], ["H", 0.3333, 1.0, 0.2459], ["H", 0.1667, 0.1667, 0.2459], ["H", 0.3333, 0.5, 0.2459], ["H", 0.5, 0.8333, 0.2459], ["H", 0.6667, 0.6667, 0.2459], ["H", 0.6667, 0.1667, 0.2459], ["H", 0.8333, 0.5, 0.2459], ["H", 0.0, 0.8333, 0.2459], ["H", 1.0, 0.3333, 0.2459], ["O", 0.9561, 0.3267, 0.9139], ["Ga", 0.3359, 0.5043, 0.6262], ["O", 0.1812, 0.8081, 0.6108], ["Ga", 0.9358, 0.558, 0.6927], ["O", 0.9842, 0.3865, 0.6586], ["Ga", 0.9213, 0.6397, 0.8815], ["O", 0.6364, 0.9154, 0.6864], ["Ga", 0.5097, 0.0115, 0.7316], ["O", 0.1493, 0.1733, 0.8361], ["O", 0.4262, 0.3479, 0.8476], ["O", 0.867, 0.5279, 0.7665], ["Ga", 0.5875, 0.2877, 0.6902], ["Ga", 0.2639, 0.364, 0.8389], ["N", 0.372, 0.8316, 0.664], ["Ga", 0.9999, 0.3563, 0.6238], ["Ga", 0.3268, 0.5043, 0.9486], ["Ga", 0.0296, 0.3951, 0.8797], ["O", 0.1079, 0.6996, 0.8146], ["O", 0.1374, 0.8288, 0.9627], ["Ga", 0.1784, 0.1617, 0.9488], ["O", 0.0041, 0.4044, 0.8127], ["N", 0.685, 0.0295, 0.9103], ["Ga", 0.2391, 0.8066, 0.6939], ["O", 0.0088, 0.0128, 0.6097], ["Ga", 0.3446, 0.336, 0.6796], ["Ga", 0.3659, 0.6001, 0.8843], ["N", 0.7828, 0.3774, 0.7024], ["Ga", 0.1522, 0.1698, 0.6261], ["Ga", 0.0273, 0.0842, 0.7597], ["O", 0.6942, 0.0514, 0.7404], ["O", 0.6012, 0.911, 0.8184], ["O", 0.2709, 0.5531, 0.9164], ["Ga", 0.2094, 0.4411, 0.7733], ["N", 0.4527, 0.7823, 0.869], ["O", 0.1657, 0.1854, 0.6632], ["La", 0.4561, 0.6901, 0.6972], ["N", 0.3588, 0.066, 0.8086], ["O", 0.9971, 0.511, 0.6077], ["O", 0.4866, 0.2624, 0.9133], ["O", 0.5063, 0.5616, 0.8927], ["Ga", 0.7733, 0.9928, 0.9396], ["O", 0.1925, 0.0902, 0.9163], ["Ga", 0.8298, 0.2671, 0.6775], ["O", 0.7162, 0.2438, 0.7893], ["O", 0.3729, 0.5017, 0.6625], ["O", 0.9525, 0.7794, 0.8572], ["O", 0.8723, 0.706, 0.61], ["La", 0.3549, 0.8522, 0.8256], ["Ga", 0.6203, 0.8194, 0.8498], ["Ga", 0.7673, 0.9699, 0.714], ["O", 0.4461, 0.0787, 0.7578], ["O", 0.8706, 0.9119, 0.9221], ["Ga", 0.254, 0.0037, 0.771], ["O", 0.9643, 0.6629, 0.6601], ["Ga", 0.4799, 0.4872, 0.7869], ["O", 0.8345, 0.2042, 0.6077], ["La", 0.6158, 0.8468, 0.7738], ["O", 0.0093, 0.4887, 0.9619], ["Ga", 0.5006, 0.9346, 0.8945], ["O", 0.8898, 0.8919, 0.663], ["O", 0.5294, 0.1027, 0.8782], ["Ga", 0.048, 0.6513, 0.779], ["O", 0.1344, 0.5517, 0.7613], ["O", 0.2158, 0.4471, 0.8656], ["O", 0.6623, 0.8372, 0.9607], ["O", 0.3444, 0.6649, 0.6104], ["Ga", 0.3275, 0.3024, 0.739], ["O", 0.3376, 0.1765, 0.9651], ["O", 0.6544, 0.328, 0.9598], ["O", 0.8265, 0.5348, 0.8252], ["N", 0.8137, 0.9497, 0.8553], ["Ga", 0.002, 0.3282, 0.9491], ["O", 0.5014, 0.101, 0.701], ["N", 0.037, 0.5671, 0.8724], ["O", 0.8493, 0.1566, 0.9618], ["Ga", 0.5371, 0.9993, 0.6733], ["O", 0.2582, 0.03, 0.8669], ["Ga", 0.9768, 0.8191, 0.6828], ["O", 0.3248, 0.6579, 0.964], ["La", 0.1716, 0.6935, 0.9306], ["O", 0.6283, 0.3037, 0.6075], ["Ga", 0.9979, 0.5361, 0.8345], ["O", 0.3861, 0.7781, 0.7829], ["Ga", 0.0535, 0.1543, 0.6955], ["Ga", 0.4938, 0.3244, 0.9484], ["Ga", 0.6587, 0.1598, 0.6218], ["Ga", 0.5782, 0.5044, 0.8648], ["O", 0.4795, 0.4777, 0.6098], ["Ga", 0.4886, 0.3238, 0.624], ["Ga", 0.8501, 0.8556, 0.6273], ["O", 0.9546, 0.0127, 0.7223], ["La", 0.7071, 0.2784, 0.9035], ["Ga", 0.3104, 0.1462, 0.8374], ["N", 0.3788, 0.4818, 0.7536], ["O", 0.7266, 0.5148, 0.8859], ["La", 0.8849, 0.1689, 0.8179], ["O", 0.8693, 0.6764, 0.7073], ["N", 0.3813, 0.8242, 0.7219], ["N", 0.1672, 0.3239, 0.9594], ["N", 0.1612, 0.3427, 0.6123], ["Ga", 0.2712, 0.7478, 0.7528], ["O", 0.3166, 0.1804, 0.6103], ["O", 0.6612, 0.7738, 0.7274], ["Ga", 0.744, 0.4279, 0.7959], ["O", 0.6264, 0.6528, 0.8404], ["La", 0.8461, 0.7697, 0.8182], ["O", 0.3468, 0.9165, 0.9137], ["O", 0.4844, 0.3646, 0.7108], ["O", 0.6554, 0.6609, 0.7827], ["O", 0.3164, 0.4613, 0.8064], ["Ga", 0.9887, 0.8453, 0.9463], ["Ga", 0.0054, 0.6659, 0.625], ["N", 0.6602, 0.1735, 0.6583], ["N", 0.2142, 0.1368, 0.7578], ["La", 0.0279, 0.9806, 0.8812], ["La", 0.8772, 0.32, 0.747], ["O", 0.697, 0.8397, 0.6111], ["O", 0.8352, 0.6924, 0.9626], ["O", 0.8961, 0.1757, 0.6993], ["O", 0.1607, 0.9152, 0.6891], ["N", 0.1485, 0.8181, 0.7604], ["O", 0.2187, 0.3024, 0.7086], ["O", 0.1152, 0.6198, 0.7027], ["O", 0.0266, 0.0097, 0.9652], ["O", 0.4996, 0.9917, 0.6089], ["La", 0.694, 0.58, 0.7384], ["Ga", 0.7951, 0.0739, 0.8786], ["La", 0.6793, 0.6677, 0.9281], ["Ga", 0.3487, 0.8269, 0.6269], ["N", 0.8715, 0.2471, 0.8621], ["Ga", 0.3569, 0.0838, 0.9001], ["O", 0.0388, 0.265, 0.766], ["O", 0.8874, 0.9752, 0.7845], ["N", 0.4904, 0.4929, 0.9578], ["Ga", 0.5178, 0.1916, 0.7882], ["N", 0.5666, 0.3794, 0.7822], ["O", 0.4812, 0.3097, 0.6608], ["O", 0.9897, 0.7539, 0.913]]}, "structure_after_r2scan": {"lattice_angstrom": [[9.567, 5.524, 0.0], [-9.567, 5.524, 0.0], [0.0, 0.0, 49.003]], "sites_fractional": [["Ga", 0.0, 0.5027, 0.5705], ["Ga", 0.1684, 0.8326, 0.5732], ["Ga", 0.0005, 0.0019, 0.5718], ["Ga", 0.1665, 0.3356, 0.5731], ["Ga", 0.3344, 0.6655, 0.5723], ["Ga", 0.3295, 0.1665, 0.5723], ["Ga", 0.5, 0.5, 0.5722], ["Ga", 0.6697, 0.8345, 0.5749], ["Ga", 0.4986, 0.9971, 0.5713], ["Ga", 0.6638, 0.3323, 0.5707], ["Ga", 0.835, 0.6712, 0.5729], ["Ga", 0.8348, 0.1685, 0.5708], ["N", 0.1695, 0.6682, 0.5589], ["N", 0.3321, 0.0007, 0.56], ["N", 0.1657, 0.1692, 0.5592], ["N", 0.3337, 0.4999, 0.5594], ["N", 0.5022, 0.8316, 0.5598], ["N", 0.4969, 0.3324, 0.559], ["N", 0.667, 0.6664, 0.56], ["N", 0.8337, 0.0012, 0.5593], ["N", 0.6652, 0.1655, 0.5588], ["N", 0.8309, 0.5017, 0.5595], ["N", 0.004, 0.8359, 0.5595], ["N", 0.0016, 0.3362, 0.5588], ["Ga", 0.1677, 0.6675, 0.5193], ["Ga", 0.3327, 0.0, 0.5198], ["Ga", 0.1664, 0.1672, 0.5196], ["Ga", 0.3332, 0.4999, 0.5197], ["Ga", 0.5009, 0.8327, 0.5199], ["Ga", 0.4992, 0.3333, 0.5194], ["Ga", 0.6668, 0.667, 0.5201], ["Ga", 0.833, 0.9996, 0.5197], ["Ga", 0.6664, 0.1663, 0.5191], ["Ga", 0.8329, 0.5008, 0.5195], ["Ga", 0.0009, 0.8338, 0.5197], ["Ga", 0.0008, 0.3337, 0.5192], ["N", 0.0, 0.5, 0.5065], ["N", 0.1667, 0.8333, 0.5065], ["N", 0.0, 0.0, 0.5065], ["N", 0.1667, 0.3333, 0.5065], ["N", 0.3333, 0.6667, 0.5065], ["N", 0.3333, 0.1667, 0.5065], ["N", 0.5, 0.5, 0.5065], ["N", 0.6667, 0.8333, 0.5065], ["N", 0.5, 0.0, 0.5065], ["N", 0.6667, 0.3333, 0.5065], ["N", 0.8333, 0.6667, 0.5065], ["N", 0.8333, 0.1667, 0.5065], ["Ga", 0.0, 0.5, 0.4666], ["Ga", 0.1667, 0.8333, 0.4666], ["Ga", 0.0, 0.0, 0.4666], ["Ga", 0.1667, 0.3333, 0.4666], ["Ga", 0.3333, 0.6667, 0.4666], ["Ga", 0.3333, 0.1667, 0.4666], ["Ga", 0.5, 0.5, 0.4666], ["Ga", 0.6667, 0.8333, 0.4666], ["Ga", 0.5, 0.0, 0.4666], ["Ga", 0.6667, 0.3333, 0.4666], ["Ga", 0.8333, 0.6667, 0.4666], ["Ga", 0.8333, 0.1667, 0.4666], ["N", 0.1667, 0.6667, 0.4535], ["N", 0.3333, 1.0, 0.4535], ["N", 0.1667, 0.1667, 0.4535], ["N", 0.3333, 0.5, 0.4535], ["N", 0.5, 0.8333, 0.4535], ["N", 0.5, 0.3333, 0.4535], ["N", 0.6667, 0.6667, 0.4535], ["N", 0.8333, 1.0, 0.4535], ["N", 0.6667, 0.1667, 0.4535], ["N", 0.8333, 0.5, 0.4535], ["N", 0.0, 0.8333, 0.4535], ["N", 1.0, 0.3333, 0.4535], ["Ga", 0.1667, 0.6667, 0.4136], ["Ga", 0.3333, 1.0, 0.4136], ["Ga", 0.1667, 0.1667, 0.4136], ["Ga", 0.3333, 0.5, 0.4136], ["Ga", 0.5, 0.8333, 0.4136], ["Ga", 0.5, 0.3333, 0.4136], ["Ga", 0.6667, 0.6667, 0.4136], ["Ga", 0.8333, 1.0, 0.4136], ["Ga", 0.6667, 0.1667, 0.4136], ["Ga", 0.8333, 0.5, 0.4136], ["Ga", 0.0, 0.8333, 0.4136], ["Ga", 1.0, 0.3333, 0.4136], ["N", 0.0, 0.5, 0.4005], ["N", 0.1667, 0.8333, 0.4005], ["N", 0.0, 0.0, 0.4005], ["N", 0.1667, 0.3333, 0.4005], ["N", 0.3333, 0.6667, 0.4005], ["N", 0.3333, 0.1667, 0.4005], ["N", 0.5, 0.5, 0.4005], ["N", 0.6667, 0.8333, 0.4005], ["N", 0.5, 0.0, 0.4005], ["N", 0.6667, 0.3333, 0.4005], ["N", 0.8333, 0.6667, 0.4005], ["N", 0.8333, 0.1667, 0.4005], ["Ga", 0.0, 0.5, 0.3606], ["Ga", 0.1667, 0.8333, 0.3606], ["Ga", 0.0, 0.0, 0.3606], ["Ga", 0.1667, 0.3333, 0.3606], ["Ga", 0.3333, 0.6667, 0.3606], ["Ga", 0.3333, 0.1667, 0.3606], ["Ga", 0.5, 0.5, 0.3606], ["Ga", 0.6667, 0.8333, 0.3606], ["Ga", 0.5, 0.0, 0.3606], ["Ga", 0.6667, 0.3333, 0.3606], ["Ga", 0.8333, 0.6667, 0.3606], ["Ga", 0.8333, 0.1667, 0.3606], ["N", 0.1667, 0.6667, 0.3475], ["N", 0.3333, 1.0, 0.3475], ["N", 0.1667, 0.1667, 0.3475], ["N", 0.3333, 0.5, 0.3475], ["N", 0.5, 0.8333, 0.3475], ["N", 0.5, 0.3333, 0.3475], ["N", 0.6667, 0.6667, 0.3475], ["N", 0.8333, 1.0, 0.3475], ["N", 0.6667, 0.1667, 0.3475], ["N", 0.8333, 0.5, 0.3475], ["N", 0.0, 0.8333, 0.3475], ["N", 1.0, 0.3333, 0.3475], ["H", 0.3333, 1.0, 0.3267], ["H", 0.1667, 0.1667, 0.3267], ["H", 0.3333, 0.5, 0.3267], ["H", 0.5, 0.8333, 0.3267], ["H", 0.6667, 0.6667, 0.3267], ["H", 0.6667, 0.1667, 0.3267], ["H", 0.8333, 0.5, 0.3267], ["H", 0.0, 0.8333, 0.3267], ["H", 1.0, 0.3333, 0.3267], ["Ga", 0.0011, 0.5003, 0.9992], ["Ga", 0.16, 0.8307, 0.9994], ["Ga", 0.0014, 0.9992, 0.0028], ["Ga", 0.1676, 0.3312, 0.9997], ["Ga", 0.3302, 0.6652, 0.0005], ["Ga", 0.3355, 0.1691, 0.0026], ["Ga", 0.4996, 0.4999, 0.9975], ["Ga", 0.6663, 0.8307, 0.9984], ["Ga", 0.4997, 0.9992, 0.0063], ["Ga", 0.6691, 0.336, 0.9975], ["Ga", 0.8326, 0.668, 0.9996], ["Ga", 0.8349, 0.1619, 0.0002], ["N", 0.1651, 0.6678, 0.0133], ["N", 0.3313, 0.9975, 0.0131], ["N", 0.1681, 0.1677, 0.0146], ["N", 0.3335, 0.4985, 0.013], ["N", 0.5004, 0.8325, 0.0132], ["N", 0.5044, 0.3364, 0.0132], ["N", 0.6635, 0.6649, 0.0126], ["N", 0.8312, 0.996, 0.0135], ["N", 0.6687, 0.1676, 0.0122], ["N", 0.8339, 0.5003, 0.0121], ["N", 0.998, 0.8315, 0.0145], ["N", 0.9996, 0.3311, 0.0129], ["Ga", 0.166, 0.6665, 0.0527], ["Ga", 0.3311, 0.9991, 0.0536], ["Ga", 0.1667, 0.1677, 0.0536], ["Ga", 0.3338, 0.4991, 0.0525], ["Ga", 0.5003, 0.8313, 0.0534], ["Ga", 0.5019, 0.3356, 0.0525], ["Ga", 0.6659, 0.6659, 0.0522], ["Ga", 0.8325, 0.999, 0.053], ["Ga", 0.6689, 0.1693, 0.053], ["Ga", 0.8337, 0.5005, 0.0521], ["Ga", 0.9993, 0.8323, 0.0534], ["Ga", 0.0008, 0.3337, 0.0526], ["N", 0.0, 0.5, 0.0661], ["N", 0.1667, 0.8333, 0.0661], ["N", 0.0, 0.0, 0.0661], ["N", 0.1667, 0.3333, 0.0661], ["N", 0.3333, 0.6667, 0.0661], ["N", 0.3333, 0.1667, 0.0661], ["N", 0.5, 0.5, 0.0661], ["N", 0.6667, 0.8333, 0.0661], ["N", 0.5, 0.0, 0.0661], ["N", 0.6667, 0.3333, 0.0661], ["N", 0.8333, 0.6667, 0.0661], ["N", 0.8333, 0.1667, 0.0661], ["Ga", 0.0, 0.5, 0.106], ["Ga", 0.1667, 0.8333, 0.106], ["Ga", 0.0, 0.0, 0.106], ["Ga", 0.1667, 0.3333, 0.106], ["Ga", 0.3333, 0.6667, 0.106], ["Ga", 0.3333, 0.1667, 0.106], ["Ga", 0.5, 0.5, 0.106], ["Ga", 0.6667, 0.8333, 0.106], ["Ga", 0.5, 0.0, 0.106], ["Ga", 0.6667, 0.3333, 0.106], ["Ga", 0.8333, 0.6667, 0.106], ["Ga", 0.8333, 0.1667, 0.106], ["N", 0.1667, 0.6667, 0.1191], ["N", 0.3333, 1.0, 0.1191], ["N", 0.1667, 0.1667, 0.1191], ["N", 0.3333, 0.5, 0.1191], ["N", 0.5, 0.8333, 0.1191], ["N", 0.5, 0.3333, 0.1191], ["N", 0.6667, 0.6667, 0.1191], ["N", 0.8333, 1.0, 0.1191], ["N", 0.6667, 0.1667, 0.1191], ["N", 0.8333, 0.5, 0.1191], ["N", 0.0, 0.8333, 0.1191], ["N", 1.0, 0.3333, 0.1191], ["Ga", 0.1667, 0.6667, 0.159], ["Ga", 0.3333, 1.0, 0.159], ["Ga", 0.1667, 0.1667, 0.159], ["Ga", 0.3333, 0.5, 0.159], ["Ga", 0.5, 0.8333, 0.159], ["Ga", 0.5, 0.3333, 0.159], ["Ga", 0.6667, 0.6667, 0.159], ["Ga", 0.8333, 1.0, 0.159], ["Ga", 0.6667, 0.1667, 0.159], ["Ga", 0.8333, 0.5, 0.159], ["Ga", 0.0, 0.8333, 0.159], ["Ga", 1.0, 0.3333, 0.159], ["N", 0.0, 0.5, 0.1721], ["N", 0.1667, 0.8333, 0.1721], ["N", 0.0, 0.0, 0.1721], ["N", 0.1667, 0.3333, 0.1721], ["N", 0.3333, 0.6667, 0.1721], ["N", 0.3333, 0.1667, 0.1721], ["N", 0.5, 0.5, 0.1721], ["N", 0.6667, 0.8333, 0.1721], ["N", 0.5, 0.0, 0.1721], ["N", 0.6667, 0.3333, 0.1721], ["N", 0.8333, 0.6667, 0.1721], ["N", 0.8333, 0.1667, 0.1721], ["Ga", 0.0, 0.5, 0.212], ["Ga", 0.1667, 0.8333, 0.212], ["Ga", 0.0, 0.0, 0.212], ["Ga", 0.1667, 0.3333, 0.212], ["Ga", 0.3333, 0.6667, 0.212], ["Ga", 0.3333, 0.1667, 0.212], ["Ga", 0.5, 0.5, 0.212], ["Ga", 0.6667, 0.8333, 0.212], ["Ga", 0.5, 0.0, 0.212], ["Ga", 0.6667, 0.3333, 0.212], ["Ga", 0.8333, 0.6667, 0.212], ["Ga", 0.8333, 0.1667, 0.212], ["N", 0.1667, 0.6667, 0.2251], ["N", 0.3333, 1.0, 0.2251], ["N", 0.1667, 0.1667, 0.2251], ["N", 0.3333, 0.5, 0.2251], ["N", 0.5, 0.8333, 0.2251], ["N", 0.5, 0.3333, 0.2251], ["N", 0.6667, 0.6667, 0.2251], ["N", 0.8333, 1.0, 0.2251], ["N", 0.6667, 0.1667, 0.2251], ["N", 0.8333, 0.5, 0.2251], ["N", 0.0, 0.8333, 0.2251], ["N", 1.0, 0.3333, 0.2251], ["H", 0.3333, 1.0, 0.2459], ["H", 0.1667, 0.1667, 0.2459], ["H", 0.3333, 0.5, 0.2459], ["H", 0.5, 0.8333, 0.2459], ["H", 0.6667, 0.6667, 0.2459], ["H", 0.6667, 0.1667, 0.2459], ["H", 0.8333, 0.5, 0.2459], ["H", 0.0, 0.8333, 0.2459], ["H", 1.0, 0.3333, 0.2459], ["O", 0.9519, 0.3207, 0.9141], ["Ga", 0.3338, 0.5007, 0.627], ["O", 0.1797, 0.8051, 0.611], ["Ga", 0.9313, 0.5535, 0.6937], ["O", 0.9837, 0.3826, 0.6592], ["Ga", 0.9148, 0.6338, 0.8812], ["O", 0.6299, 0.9065, 0.6869], ["Ga", 0.505, 0.0056, 0.732], ["O", 0.1446, 0.163, 0.8378], ["O", 0.4196, 0.3398, 0.8484], ["O", 0.8596, 0.5234, 0.7673], ["Ga", 0.5857, 0.2825, 0.691], ["Ga", 0.2563, 0.3541, 0.8389], ["N", 0.3667, 0.8275, 0.6645], ["Ga", 0.9982, 0.3526, 0.6245], ["Ga", 0.3262, 0.5028, 0.9481], ["Ga", 0.0225, 0.3848, 0.8793], ["O", 0.1033, 0.6889, 0.8153], ["O", 0.1332, 0.8234, 0.9627], ["Ga", 0.1773, 0.1601, 0.9487], ["O", 0.9911, 0.3921, 0.8133], ["N", 0.6782, 0.0223, 0.911], ["Ga", 0.2358, 0.8031, 0.6945], ["O", 0.0075, 0.0113, 0.6098], ["Ga", 0.3414, 0.328, 0.6804], ["Ga", 0.3579, 0.5921, 0.8842], ["N", 0.7809, 0.3715, 0.7031], ["Ga", 0.1507, 0.1674, 0.6265], ["Ga", 0.0223, 0.0779, 0.7603], ["O", 0.6903, 0.0459, 0.7406], ["O", 0.6002, 0.9068, 0.8186], ["O", 0.2634, 0.5468, 0.9164], ["Ga", 0.2037, 0.4341, 0.7731], ["N", 0.4452, 0.7754, 0.8696], ["O", 0.1635, 0.1792, 0.6634], ["La", 0.4485, 0.6802, 0.6988], ["N", 0.3528, 0.0579, 0.8094], ["O", 0.9963, 0.5081, 0.6082], ["O", 0.483, 0.2564, 0.9135], ["O", 0.4977, 0.554, 0.8938], ["Ga", 0.7698, 0.9901, 0.9398], ["O", 0.1864, 0.0791, 0.9171], ["Ga", 0.8283, 0.2626, 0.6782], ["O", 0.709, 0.238, 0.7901], ["O", 0.3689, 0.4946, 0.6631], ["O", 0.9506, 0.7747, 0.8572], ["O", 0.8721, 0.7039, 0.6102], ["La", 0.3484, 0.8441, 0.8254], ["Ga", 0.6112, 0.8107, 0.85], ["Ga", 0.7633, 0.9647, 0.7141], ["O", 0.4407, 0.0703, 0.7585], ["O", 0.8707, 0.9117, 0.9226], ["Ga", 0.2491, 0.997, 0.7716], ["O", 0.9603, 0.6575, 0.6605], ["Ga", 0.4727, 0.4809, 0.7871], ["O", 0.833, 0.2017, 0.608], ["La", 0.6107, 0.8404, 0.7737], ["O", 0.0083, 0.4852, 0.9622], ["Ga", 0.4949, 0.9275, 0.8949], ["O", 0.8908, 0.8901, 0.6631], ["O", 0.5238, 0.0947, 0.8784], ["Ga", 0.0414, 0.6457, 0.7798], ["O", 0.1271, 0.5443, 0.762], ["O", 0.2085, 0.4376, 0.8657], ["O", 0.6607, 0.8362, 0.9613], ["O", 0.3431, 0.6616, 0.6108], ["Ga", 0.3227, 0.2952, 0.7398], ["O", 0.3374, 0.1778, 0.9653], ["O", 0.6527, 0.3277, 0.9605], ["O", 0.8176, 0.5281, 0.8261], ["N", 0.8052, 0.9367, 0.8566], ["Ga", 0.0012, 0.3255, 0.9489], ["O", 0.4981, 0.0955, 0.7013], ["N", 0.0249, 0.5547, 0.873], ["O", 0.8501, 0.1542, 0.9624], ["Ga", 0.5342, 0.9932, 0.6739], ["O", 0.255, 0.0224, 0.8677], ["Ga", 0.974, 0.8145, 0.6834], ["O", 0.323, 0.6551, 0.9639], ["La", 0.1646, 0.6878, 0.9297], ["O", 0.6263, 0.3, 0.608], ["Ga", 0.9882, 0.5266, 0.8348], ["O", 0.3812, 0.7699, 0.7832], ["Ga", 0.0492, 0.1454, 0.6958], ["Ga", 0.4936, 0.3237, 0.948], ["Ga", 0.6573, 0.156, 0.6226], ["Ga", 0.5694, 0.4968, 0.8656], ["O", 0.4782, 0.475, 0.6103], ["Ga", 0.4878, 0.3211, 0.6247], ["Ga", 0.85, 0.8535, 0.6276], ["O", 0.9502, 0.0049, 0.7229], ["La", 0.7049, 0.2735, 0.9017], ["Ga", 0.3077, 0.1394, 0.8381], ["N", 0.3745, 0.4766, 0.7536], ["O", 0.7199, 0.5127, 0.8871], ["La", 0.8665, 0.1568, 0.818], ["O", 0.8635, 0.6713, 0.7075], ["N", 0.3757, 0.8184, 0.7226], ["N", 0.1668, 0.3223, 0.9596], ["N", 0.1596, 0.3402, 0.6127], ["Ga", 0.2644, 0.7402, 0.7533], ["O", 0.3157, 0.1798, 0.6104], ["O", 0.6548, 0.7663, 0.7276], ["Ga", 0.7352, 0.423, 0.7965], ["O", 0.614, 0.6428, 0.841], ["La", 0.8351, 0.7649, 0.8189], ["O", 0.3435, 0.9113, 0.9149], ["O", 0.481, 0.3575, 0.7115], ["O", 0.6494, 0.6541, 0.7832], ["O", 0.308, 0.4515, 0.8066], ["Ga", 0.9885, 0.8469, 0.9455], ["Ga", 0.0042, 0.6627, 0.6257], ["N", 0.6583, 0.1682, 0.659], ["N", 0.2105, 0.134, 0.76], ["La", 0.0262, 0.9779, 0.8802], ["La", 0.8709, 0.3146, 0.749], ["O", 0.6971, 0.8373, 0.6111], ["O", 0.8343, 0.6949, 0.9629], ["O", 0.8908, 0.1635, 0.6982], ["O", 0.1576, 0.9125, 0.6902], ["N", 0.1428, 0.8118, 0.7611], ["O", 0.2143, 0.2915, 0.7091], ["O", 0.1115, 0.6167, 0.7032], ["O", 0.0287, 0.0088, 0.9658], ["O", 0.4986, 0.9887, 0.6092], ["La", 0.6866, 0.5725, 0.7387], ["Ga", 0.7879, 0.0618, 0.8793], ["La", 0.6806, 0.6657, 0.9273], ["Ga", 0.3469, 0.8238, 0.6277], ["N", 0.8628, 0.2344, 0.863], ["Ga", 0.3528, 0.0772, 0.9007], ["O", 0.0322, 0.2583, 0.7657], ["O", 0.8814, 0.9696, 0.7852], ["N", 0.4899, 0.4919, 0.9578], ["Ga", 0.5103, 0.1844, 0.7887], ["N", 0.5575, 0.3715, 0.7829], ["O", 0.4798, 0.3054, 0.6613], ["O", 0.9808, 0.7449, 0.9133]]}, "definitions": "The barrier for holes is the channel's valence edge less the insulator's, and that for electrons is the insulator's conduction edge less the channel's. By our own rule, the glass's valence edge passes over one filled level for every 20 anions, which in oxides usually puts it 0.2 to 0.7 eV under the highest, and with nitrogen can put it further. Its conduction edge passes over up to as many empty levels that are spread over fewer than ten atoms.", "run_times": ["r²SCAN and HSE06 on the channel's crystal (4 atoms): 11 s on 16 vCPUs (Intel Xeon).", "melt, quench and vibrations of the glass with PET-MAD, 6 runs (118 atoms): 1,920 to 2,271 s each on 4 vCPUs (AMD EPYC).", "r²SCAN relaxation of the glass in the DFT code, 6 runs (118 atoms): 245 to 579 s each on 16 vCPUs (AMD EPYC, Intel Xeon).", "levels of the glass in the DFT code, once with HSE06 and twice with dielectric-dependent PBE0, 6 runs (118 atoms): 449 to 934 s each on 16 vCPUs (AMD EPYC, Intel Xeon).", "melt and quench of the insulator on the channel with PET-MAD, 10 runs (306 atoms): 1,355 to 2,861 s each on 16 vCPUs (AMD EPYC).", "r²SCAN relaxation of the stack in the DFT code, 10 runs (396 atoms): 473 to 1,225 s each on 16 vCPUs (AMD EPYC, Intel Xeon)."]}